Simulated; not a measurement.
{"formula": "Y3Zr", "space_group": "P-6m2", "property": "a calculation that gave no result", "of": {"calculation": "magnetocrystalline anisotropy", "settings": {"functional": "r2SCAN", "self-consistent": false}}, "method": {"name": "magnetocrystalline anisotropy, for the crystal as relaxed in r²SCAN", "program": "dft"}, "notes": ["The remaining notes are on the crystal's structure and ground state.", "r²SCAN can give a metal moments that are too large, or that the real one lacks, and can choose the wrong order."], "structure": {"cell": {"a": 3.55, "c": 11.203}, "sites": [["Y", "1a", 0, 0, 0], ["Y", "2h", "1/3", "2/3", 0.2667], ["Zr", "1b", 0, 0, 0.5]], "relaxed_in": "r²SCAN", "starting_structure": "a calculated one from the Alexandria database"}, "ground_state": {"method": "r²SCAN", "program": "dft", "energy_above_hull_meV_per_atom": 78, "magnetic_order": "antiferromagnetic"}, "notes_on_the_results": {"notes": ["The anisotropy is not settled, since the spins' response to spin–orbit coupling could not be solved."]}, "run_times": {"this_calculation": ["r²SCAN single point with force-theorem magnetic anisotropy, stopped by an error (8 atoms, 225 k-points, spin-polarised): 54 s on 16 vCPUs (AMD EPYC)."]}}